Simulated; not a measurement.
{"formula": "SrRhPdGa2", "space_group": "P4/nmm", "property": "electric field gradients and quadrupole couplings", "method": {"name": "r²SCAN", "program": "our DFT code", "known_error": "In our tests on 74 crystals, 83 quadrupole couplings of various elements lay typically 10% from the measured ones, and within 25% four times in five, though small ones can be far off."}, "notes": ["The gradients are for atoms at rest. Vzz is the tensor's principal value of largest size. A coupling is the size of eQVzz/h, for the isotope's tabulated quadrupole moment Q (Stone, IAEA, INDC(NDS)-0833, 2021). A site's number counts its element's sites in the structure's order.", "The gradient at Pd is what is left of large parts that cancel. In our repeats of gradients over 0.3 × 10²¹ V/m² that passed our other checks, our DFT code's and VASP's sizes differed by over a quarter at 3 of 36 sites of Pd and 12 of 55 of Pt."], "caution": "Some of these results are doubtful; see the notes after them.", "structure": {"origin_choice": 2, "cell": {"a": 4.402, "c": 10.019}, "sites": [["Sr", "2c", 0.25, 0.25, 0.2482], ["Rh", "2c", 0.25, 0.25, 0.6224], ["Pd", "2a", 0.75, 0.25, 0], ["Ga", "2b", 0.75, 0.25, 0.5], ["Ga", "2c", 0.25, 0.25, 0.8721]], "relaxed_in": "r²SCAN", "starting_structure": "a calculated one from the Open Quantum Materials Database"}, "values": {"sites": {"Sr": {"Vzz_1e21_V_per_m2": 0.74, "asymmetry": 0.0, "isotope": "87Sr", "quadrupole_coupling_size_MHz": 5.43, "highest_NQR_line_MHz": 0.906}, "Rh": {"Vzz_1e21_V_per_m2": -3.46, "asymmetry": 0.0}, "Pd": {"Vzz_1e21_V_per_m2": 7.97, "asymmetry": 0.0, "isotope": "105Pd", "quadrupole_coupling_size_MHz": 127, "highest_NQR_line_MHz": 38.1}, "Ga1": {"Vzz_1e21_V_per_m2": 0.97, "asymmetry": 0.0, "Vzz_axis": "along c", "isotope": "69Ga", "quadrupole_coupling_size_MHz": 4.02, "highest_NQR_line_MHz": 2.01}, "Ga2": {"Vzz_1e21_V_per_m2": -5.19, "asymmetry": 0.0, "Vzz_axis": "along c (towards a neighbouring Rh)", "isotope": "69Ga", "quadrupole_coupling_size_MHz": 21.4, "highest_NQR_line_MHz": 10.7}}}, "ground_state": {"method": "r²SCAN", "program": "our DFT code", "energy_above_hull_meV_per_atom": 35, "magnetic_order": "none"}, "notes_on_the_results": {"notes": ["By Löwdin's projections, Ga1's p orbital along the axis of Vzz holds 0.70 electrons, and the two across it 0.66 each on average; Ga2's p orbital along the axis of Vzz holds 0.78 electrons, and the two across it 0.71 each on average. These counts move charge from anions to cations, so they compare only between sites with like neighbours, and to about 0.03 electron. In our tests an imbalance of under 0.2 electron followed the gradient poorly.", "At Sr, Rh and Pd, a coarser mesh of k-points may change the gradient by up to a quarter, or by 0.04 × 10²¹ V/m² where it is small."]}, "run_times": {"this_property": ["Our DFT code, r²SCAN single point with electric field gradients (10 atoms, 2,028 k-points): 14 s on 16 vCPUs (AMD EPYC).", "Our DFT code, r²SCAN single point with electric field gradients (10 atoms, 968 k-points): 35 s on 4 vCPUs (Intel Xeon).", "Our DFT code, r²SCAN single point (10 atoms, 486 k-points): 40 s on 4 vCPUs (Intel Xeon).", "Together these used 8.7 vCPU-minutes."]}}